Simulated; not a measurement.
{"material": "amorphous Si₉₃Ti₇ oxide", "family": "silicate glasses and oxynitrides", "design": {"base": "Si", "second": "Ti", "second_percent": 7, "third": null, "third_percent": 0, "fourth": null, "fourth_percent": 0, "nitrogen": 0}, "nominal_atomic_percent": {"O": 66.67, "Si": 31.0, "Ti": 2.33}, "method": "One cell of this glass, which learned potentials quenched from the melt and DFT then relaxed. One cell's values scatter about the glass's. Springs kept the hot anions from pairing. So fast a quench leaves more disorder than a real glass has, and the composition may really crystallise or unmix. VASP then calculated the cells in r²SCAN+rVV10 at one k-point, without spin. A learned potential proposes how the ions follow a strain or a field, and directions in which it slides are pinned. That can leave one cell's modulus a fifth too high. The moduli are Voigt's averages, an upper bound. Neighbours are counted within 1.32 times the cation's usual distance to its three nearest anions, and their means are over the cations. The mean bond length averages each kind of bond's median. The formation energy is from the elements' crystals and molecules, with no correction. The electrons' responses are plain r²SCAN's. The spectrum is of independent electrons on a finer mesh, with the empty bands raised by HSE06's shift. Tauc's line is fitted where α is 30,000 to 100,000 per cm, and no gap is given where it ends well below the cells' lowest transitions. The index is at 633 nm, from ε∞ in a finite field, with that spectrum's dispersion.", "check_against_measurements": {"summary": "Against measurements on dense films and bulk glasses of oxides and oxynitrides, this method's mean error, and its root-mean-square error in a change, were: density 1% low and 5% (45 cases); Young's modulus 18% low and 21% (29 cases); index 1% high and 3% (34 cases); dielectric constant κ 3% low and 37% (76 cases); Tauc gap 13% low and 23% (31 cases, and 1 with no value). Over amorphous materials of all sorts, they were 1% high and 2% for 50 bond lengths, and 1% high and 13% for 53 coordination numbers. No formation energy or thermal conductivity was compared.", "properties": {"density": {"bar": "met", "least_change_taken_as_resolved": "12%"}, "Young's modulus": {"bar": "missed, with an error in a change of 21% (23% among films), against a bar of 11% and 64% for predicting no change", "least_change_taken_as_resolved": "26%"}, "refractive index": {"bar": "missed, with an error in a change of 4.1% among films, against a bar of 3.5% and 19% for predicting no change", "least_change_taken_as_resolved": "7%"}, "dielectric constant κ": {"bar": "missed, with an error in a change of 37% (45% among films), against a bar of 15% and 90% for predicting no change", "least_change_taken_as_resolved": "45%"}, "Tauc gap": {"bar": "missed, with an error in a change of 23%, against a bar of 9% and 39% for predicting no change", "least_change_taken_as_resolved": "26%"}, "mean bond length": {"bar": "missed, with an error in a change of 2.7% among films, against a bar of 2% and 22% for predicting no change", "least_change_taken_as_resolved": "4%"}, "mean coordination number": {"bar": "missed, with an error in a change of 13% (15% among films), against a bar of 10% and 69% for predicting no change", "least_change_taken_as_resolved": "17%"}}}, "atoms_in_the_cell": {"O": 66, "Si": 31, "Ti": 2}, "density_g_per_cm3": 2.187, "youngs_modulus_gpa": 61.237, "mean_coordination": 4.0, "mean_bond_length_angstrom": 1.634, "formation_energy_ev_per_atom": -2.987, "static_dielectric_constant": 3.872, "refractive_index": 1.474, "bulk_modulus_gpa": 30.833, "shear_modulus_gpa": 26.192, "electronic_dielectric_constant": 2.146, "hse06_gap_between_levels_at_gamma_ev": 6.069, "failures": [], "structure_from_the_learned_potential": {"cubic_cell_side_angstrom": 11.541, "positions_angstrom": {"O": [[2.27, 6.821, 3.607], [7.838, 2.15, 0.58], [8.765, 9.57, 3.639], [10.595, 7.267, 10.146], [8.269, 11.059, 11.002], [0.383, 7.808, 5.181], [4.808, 0.875, 4.936], [2.427, 5.887, 0.557], [9.08, 0.656, 4.442], [10.137, 1.181, 11.457], [6.479, 5.957, 6.987], [6.973, 4.399, 11.065], [7.943, 8.424, 10.392], [10.389, 5.128, 3.367], [1.691, 3.895, 7.971], [9.434, 3.621, 10.682], [1.78, 9.303, 3.349], [2.644, 5.934, 9.356], [10.664, 6.605, 1.166], [3.841, 11.0, 9.155], [10.515, 5.675, 5.979], [0.889, 2.807, 3.224], [5.515, 3.258, 3.496], [4.48, 4.882, 10.942], [5.733, 4.178, 8.728], [6.021, 7.855, 0.496], [10.584, 7.708, 7.476], [7.942, 3.032, 4.242], [11.494, 3.211, 0.714], [3.067, 1.056, 11.321], [2.189, 3.683, 10.537], [4.253, 10.371, 3.438], [1.382, 6.355, 7.105], [8.542, 0.024, 1.94], [0.854, 8.462, 0.085], [5.633, 9.199, 9.805], [5.896, 3.61, 6.085], [3.873, 5.156, 7.12], [8.708, 4.701, 1.428], [2.884, 2.832, 4.954], [2.91, 4.358, 2.92], [0.918, 0.939, 1.523], [1.501, 10.819, 10.342], [8.693, 7.042, 2.756], [9.884, 9.642, 9.294], [6.162, 6.562, 9.78], [9.888, 9.093, 0.365], [6.736, 5.431, 4.448], [10.084, 2.14, 2.64], [3.884, 8.323, 1.969], [2.267, 1.508, 8.919], [2.734, 10.613, 1.329], [2.854, 8.621, 5.562], [3.411, 1.431, 2.36], [5.103, 7.404, 5.456], [7.723, 7.69, 5.171], [6.744, 11.129, 3.861], [10.328, 3.112, 5.087], [5.229, 9.971, 5.802], [0.018, 2.57, 9.62], [4.164, 8.655, 7.759], [4.982, 6.15, 2.25], [0.975, 4.686, 4.889], [6.448, 8.34, 2.992], [0.827, 8.768, 8.98], [3.115, 8.734, 10.221]], "Si": [[3.137, 9.663, 2.539], [8.223, 3.715, 0.218], [10.686, 2.643, 10.956], [9.603, 5.852, 2.156], [2.412, 5.353, 7.847], [1.57, 9.192, 10.356], [2.508, 0.675, 1.254], [1.916, 3.719, 4.029], [2.687, 0.315, 9.921], [6.538, 6.643, 5.524], [6.42, 7.983, 10.492], [4.345, 8.655, 6.157], [11.519, 6.87, 6.455], [10.812, 8.344, 8.926], [10.887, 7.815, 0.121], [4.176, 9.408, 9.19], [2.897, 5.125, 10.752], [8.674, 0.734, 0.496], [1.795, 8.109, 4.457], [0.052, 2.235, 2.007], [5.294, 10.944, 4.52], [5.408, 7.68, 1.947], [10.892, 4.619, 4.82], [5.849, 5.009, 10.121], [8.969, 9.634, 10.656], [1.557, 2.919, 9.251], [8.305, 11.122, 3.474], [7.952, 8.17, 3.626], [6.561, 3.819, 4.581], [9.353, 2.235, 4.111], [5.453, 4.699, 7.226]], "Ti": [[3.155, 6.011, 2.247], [4.153, 2.139, 3.854]]}}, "structure_relaxed_by_dft": {"cubic_cell_side_angstrom": 11.537, "positions_angstrom": {"O": [[2.274, 6.817, 3.609], [7.834, 2.147, 0.596], [8.77, 9.561, 3.646], [10.61, 7.264, 10.145], [8.272, 11.053, 11.004], [0.372, 7.817, 5.166], [4.822, 0.877, 4.947], [2.399, 5.911, 0.544], [9.07, 0.656, 4.446], [10.134, 1.188, 11.466], [6.476, 5.951, 6.984], [6.949, 4.377, 11.06], [7.957, 8.415, 10.383], [10.392, 5.112, 3.359], [1.685, 3.901, 7.962], [9.419, 3.622, 10.686], [1.782, 9.302, 3.337], [2.641, 5.942, 9.34], [10.666, 6.595, 1.171], [3.844, 10.988, 9.152], [10.503, 5.681, 5.97], [0.89, 2.788, 3.235], [5.508, 3.266, 3.478], [4.466, 4.904, 10.951], [5.694, 4.182, 8.723], [6.04, 7.848, 0.5], [10.586, 7.721, 7.472], [7.937, 3.037, 4.234], [11.489, 3.223, 0.723], [3.076, 1.064, 11.31], [2.188, 3.691, 10.527], [4.248, 10.37, 3.445], [1.372, 6.359, 7.088], [8.536, 0.017, 1.946], [0.864, 8.46, 0.101], [5.643, 9.19, 9.805], [5.884, 3.612, 6.072], [3.86, 5.171, 7.093], [8.689, 4.709, 1.428], [2.899, 2.845, 4.947], [2.89, 4.355, 2.889], [0.92, 0.942, 1.504], [1.511, 10.815, 10.345], [8.695, 7.035, 2.765], [9.898, 9.644, 9.3], [6.166, 6.555, 9.777], [9.891, 9.085, 0.373], [6.729, 5.434, 4.439], [10.079, 2.137, 2.638], [3.896, 8.325, 1.964], [2.264, 1.509, 8.911], [2.749, 10.611, 1.316], [2.848, 8.612, 5.561], [3.401, 1.425, 2.369], [5.097, 7.397, 5.451], [7.726, 7.683, 5.181], [6.74, 11.109, 3.858], [10.322, 3.109, 5.088], [5.224, 9.958, 5.807], [0.019, 2.577, 9.627], [4.16, 8.637, 7.764], [4.971, 6.137, 2.239], [0.977, 4.684, 4.882], [6.446, 8.324, 3.002], [0.847, 8.76, 8.987], [3.13, 8.725, 10.237]], "Si": [[3.144, 9.662, 2.532], [8.205, 3.714, 0.225], [10.678, 2.653, 10.961], [9.6, 5.845, 2.159], [2.404, 5.361, 7.83], [1.585, 9.186, 10.368], [2.511, 0.676, 1.246], [1.917, 3.717, 4.02], [2.693, 0.319, 9.912], [6.533, 6.64, 5.522], [6.434, 7.974, 10.489], [4.337, 8.642, 6.16], [11.505, 6.88, 6.441], [10.823, 8.346, 8.925], [10.895, 7.807, 0.131], [4.183, 9.395, 9.193], [2.884, 5.14, 10.744], [8.671, 0.732, 0.505], [1.791, 8.109, 4.448], [0.054, 2.232, 2.008], [5.293, 10.935, 4.528], [5.414, 7.666, 1.946], [10.887, 4.615, 4.819], [5.831, 5.005, 10.12], [8.977, 9.629, 10.657], [1.554, 2.923, 9.242], [8.305, 11.112, 3.48], [7.953, 8.161, 3.634], [6.553, 3.822, 4.569], [9.347, 2.235, 4.11], [5.436, 4.702, 7.216]], "Ti": [[3.143, 6.011, 2.233], [4.161, 2.129, 3.856]]}}, "run_times": ["melt and quench on the learned potential PET-MAD-S 1.6 (with VASP's single points, to correct its pressure), 6 runs (99 to 102 atoms): 4,328 to 8,093 s each on 4 vCPUs (AMD EPYC).", "r²SCAN+rVV10 relaxation in VASP, 6 runs (99 to 102 atoms): 255 to 990 s each on 16 vCPUs (AMD EPYC, Intel Xeon).", "r²SCAN response to a field in VASP, 4 runs (99 to 102 atoms): 1,385 to 2,159 s each on 16 vCPUs (AMD EPYC).", "r²SCAN+rVV10 force constants in VASP, 4 runs (99 to 102 atoms): 479 to 1,034 s each on 16 vCPUs (AMD EPYC, Intel Xeon).", "r²SCAN+rVV10 elastic constants in VASP, 6 runs (99 to 102 atoms): 635 to 1,922 s each on 16 vCPUs (AMD EPYC, Intel Xeon).", "HSE06 levels in VASP, 4 runs (99 to 102 atoms): 116 to 192 s each on 16 vCPUs (AMD EPYC, Intel Xeon).", "r²SCAN optical spectrum in VASP, 4 runs (99 to 102 atoms): 381 to 863 s each on 16 vCPUs (AMD EPYC, Intel Xeon).", "r²SCAN response to a field in VASP (again, by damped steps, as the Born charges had missed their sum rule), 3 runs (99 to 102 atoms): 1,153 to 2,859 s each on 16 vCPUs (AMD EPYC, Intel Xeon)."]}